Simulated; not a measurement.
{"formula": "Cu3PSe4", "space_group": "Pmn2_1", "property": "point defect", "of": {"defect": "As on Se's site", "site": ["Se", "4b", 0.2427, 0.6639, 0.6168]}, "method": {"name": "HSE06 supercell at one k-point, with the atoms held where r²SCAN left them after a search in PBEsol, and corrected for its size", "program": "VASP 6.6.1, with our DFT code for the band gap and the permittivities, our DFT code for the step to the valence-band top, and pydefect 0.10.1 for the correction", "known_error": "Only two deep acceptors' levels were checked, which were 0.06 and 0.13 eV deeper than measured. Any check of this hybrid's levels against measurement, here or in the notes, used r²SCAN's step from the supercell's highest filled level to the valence-band top. None was repeated with the hybrid's own step, which is used here. That step is calculated in our DFT code, and is taken to be the same in VASP."}, "notes": ["Only the nearest neighbours are listed, so longer bonds may be left out.", "The remaining notes are on the crystal's structure and ground state.", "r²SCAN puts Cu's and Ag's filled d levels too high, so such a compound's gap is typically 0.6 to 1.1 eV too narrow, and can close."], "caution": "Some of these results are doubtful; see the notes after them.", "values": {"host_band_gap_eV": 1.06, "stable_charges": [0, -1], "transition_levels": [{"charges": "0/-1", "above_valence_band_eV": null, "below_conduction_band_eV": null}]}, "structure": {"cell": {"a": 7.675, "b": 6.668, "c": 6.377}, "sites": [["Cu", "2a", 0, 0.1539, 0], ["Cu", "4b", 0.2465, 0.3242, 0.4897], ["P", "2a", 0, 0.8275, 0.4989], ["Se", "2a", 0, 0.1453, 0.623], ["Se", "2a", 0, 0.8214, 0.1423], ["Se", "4b", 0.2427, 0.6639, 0.6168]], "relaxed_in": "r²SCAN", "starting_structure": "a measured one from the Crystallography Open Database"}, "ground_state": {"method": "r²SCAN", "program": "our DFT code", "energy_above_hull_meV_per_atom": 0, "magnetic_order": "none"}, "notes_on_the_results": {"notes": ["Charges from +1 to −1 were calculated, in a supercell of 64 atoms whose images lie 12.0 Å apart. There, at one mean-value k-point, away from Γ, VASP relaxed eight defect structures with PBEsol, and then, with r²SCAN, the best at each charge that the defect held. A relaxation stops, often at its first step in the second functional, once it is predicted to gain under 4 meV more in the first or 8 meV in the second, and that gain is counted. One that runs out of steps may have up to 50 meV left. The size correction (after Kumagai and Oba) uses a static permittivity of 12.3 to 13.1 by axis, from our DFT code's perturbation theory with r²SCAN. That functional gives this crystal a direct gap of only 0.34 eV, so the permittivity is a rough one, from a coarse k-mesh that avoids the points of high symmetry. Of three sites it is on the one that is lowest at a charge of −1, by 0.10 and 0.11 eV in PBEsol. Its other charges were started only there, and on another site its levels may differ.", "VASP then ran HSE06 on two of the defect's structures and on the perfect cell, with the atoms held. Those are the states that were stable in r²SCAN or might become so, and the hybrid hasn't tested any other charge. The valence-band top is the perfect cell's highest level, moved by HSE06's own step from its k-point to the true top, and the gap of 1.1 eV is HSE06's by our DFT code. The step from the perfect cell's highest filled level to the valence-band top is 0.22 eV, by two HSE06 runs in our DFT code on r²SCAN's structures: the perfect supercell at its one k-point, and the crystal's own cell on a k-mesh. Having only one k-point shifts that level, usually downwards through the exact exchange, and counting the step from it cancels that error.", "A carrier is widely spread in the hybrid. In so small a cell its exchange with itself and the size correction then make its level too deep, so that isn't settled. In our tests such acceptors came out 0.15 to 0.35 eV deeper than measured.", "As the Fermi level rises through the gap, the defect's charge goes from 0 to −1. (0/−1) isn't settled, and came out 0.21 eV above the valence-band top and 0.85 eV below the conduction-band bottom. No positive state was found to be stable in the gap.", "Counting from the valence-band top, the study from r²SCAN's energies, in the same gap, has (0/−1) shallow, about 0.038 eV from the valence-band top by a hydrogen-like model.", "At a charge of −1, it has 1 P at 2.25 Å and 3 Cu at 2.33 to 2.35 Å, where Se had 1 P at 2.29 Å and 3 Cu at 2.38 to 2.44 Å. At a charge of 0, with one unpaired electron and 42% of the atoms' spin on one As and two Cu, it has 1 P at 2.26 Å and 3 Cu at 2.33 to 2.39 Å, where Se had 1 P at 2.29 Å and 3 Cu at 2.38 to 2.44 Å.", "At a charge of 0 a carrier has a wide orbital, which in so small a cell gains up to 0.10 eV too much by exchange with itself, so it may be bound that much less."]}, "run_times": {"this_property": ["Our DFT code, r²SCAN single point (16 atoms, 36 k-points): 10 s on 4 vCPUs (AMD EPYC).", "Our DFT code, HSE06 single point with band energies (16 atoms, 54 k-points, bands at 3 k-points): 4.8 min on 16 vCPUs (AMD EPYC).", "Our DFT code, r²SCAN single point with band energies (16 atoms, 64 k-points, bands at 4 k-points): 28 s on 4 vCPUs (AMD EPYC).", "Our DFT code, r²SCAN DFPT permittivity and Born charges with their ground state (16 atoms, 36 k-points): 5.7 min on 16 vCPUs (AMD EPYC).", "Our DFT code, r²SCAN DFPT Γ-point phonons with their ground state (16 atoms, 36 k-points): 51 min on 16 vCPUs (AMD EPYC).", "pydefect, finite-size charge corrections, 8 runs: 2 s each on 4 vCPUs, summing to 16 s.", "Our DFT code, HSE06 single point of the perfect supercell for the step to the valence-band top (64 atoms, 1 k-point): 22 s on 16 vCPUs (Intel Xeon).", "Our DFT code, HSE06 single point with band edges for the step to the valence-band top (16 atoms, 64 k-points): 30 s on 16 vCPUs (Intel Xeon).", "Its runs, timed or not, include those on the perfect crystal, and the semilocal search for the defect's structures."]}}